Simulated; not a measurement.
{"formula": "NaSn2(PO4)3", "space_group": "R-3c", "property": "point defect", "of": {"defect": "Sn vacancy"}, "method": {"name": "r²SCAN supercell at one k-point, searched from several starting structures in PBEsol, corrected for its size, and set against HSE06's band edges", "program": "VASP 6.6.1, with our DFT code for the band edges and the permittivity, and pydefect 0.10.1 for the correction"}, "notes": ["Charges from +4 to −4 were calculated, in a supercell of 108 atoms whose images lie 8.9 Å apart. There, at one mean-value k-point, away from Γ, VASP relaxed 59 defect structures with PBEsol, and then, with r²SCAN, the best at each charge that the defect held. A relaxation stops, often at its first step in the second functional, once it is predicted to gain under 4 meV more in the first or 8 meV in the second, and that gain is counted. One that runs out of steps may have up to 50 meV left. The size correction (after Kumagai and Oba) uses a static permittivity of 6.2 to 6.7 by axis.", "The remaining notes are on the crystal's structure and ground state.", "The gap in r²SCAN is typically 20 to 30% too narrow, by our tests."], "caution": "Some of these results are doubtful; see the notes after them.", "values": {"stable_charges": null, "transition_levels": null, "formation_energy_with_fermi_level_at_valence_band_top_eV": null, "formation_energy_with_fermi_level_in_mid_gap_eV": null}, "structure": {"cell": {"a": 8.673, "c": 22.231}, "sites": [["Na", "6b", 0, 0, 0], ["Sn", "12c", 0, 0, 0.1452], ["P", "18e", 0.2926, 0, 0.25], ["O", "36f", 0.0182, 0.2053, 0.1929], ["O", "36f", 0.0222, 0.1887, 0.9146]], "relaxed_in": "r²SCAN", "starting_structure": "a calculated one from the Materials Project"}, "ground_state": {"method": "r²SCAN", "program": "our DFT code", "energy_above_hull_meV_per_atom": 0, "magnetic_order": "none"}, "notes_on_the_results": {"notes": ["The band edges are HSE06's, by our DFT code, 5.4 eV apart. Aligned by the mean electrostatic potential, HSE06's valence-band top lies 0.88 eV below r²SCAN's, and its conduction-band bottom 0.28 eV above r²SCAN's, whose gap is 4.20 eV with the supercell's settings. These values leave out spin–orbit coupling, which hardly changes the ground state's gap. Unless it is said below, a deep level stays put while those edges move, so its depth changes by that edge's shift.", "The defect's levels aren't settled, since at a charge of −2 a run didn't finish or didn't settle, and at a charge of +1 the whole cell rearranged. Started from the same rearrangement, the perfect supercell gains nothing that matters in PBEsol, so the rearrangement is the defect's own, and reaches too far for this cell.", "The study goes on without counting those runs of the defect, so none of the numbers below is settled. As the Fermi level rises through the gap, the defect's charge goes from 0 to −1, then −3, then −4. (0/−1) isn't settled: at a charge of 0, a further hole may well be held like the one before it, but this method can't show by how much. (−1/−3) isn't settled: it comes out 1.97 eV above the valence-band top and 3.39 eV below the conduction-band bottom, but would move towards the trapped hole's level by as much as that one is too deep, divided by its change of charge. The crossing (−1/−4) doesn't depend on that, and lies 2.64 eV above the valence-band top. (−3/−4) lies 3.97 eV above the valence-band top and 1.39 eV below the conduction-band bottom: its hole traps itself on a single O (one with 2 Na and 1 P neighbours). That comes from the closed shell's own orbital, counted from the band edge, which avoids the self-interaction that spreads such a carrier. This level moves with that edge, so HSE06's shift is no part of its depth. It isn't known whether the defect can turn positive.", "At a charge of −4, one Na atom nearby moves 3.0 Å, into the empty site, and then has 6 O at 2.18 to 2.45 Å. At a charge of −1, with one unpaired electron and 75% of the atoms' spin on six O, one Na atom nearby moves 2.9 Å, into the empty site, and then has 6 O at 2.18 to 2.25 Å. At a charge of −3 the defect has the trapped hole. 79% of its orbital is on one O, with 9% on another O nearby. The first O's bond to P, of 1.48 Å, lengthens by 0.09 Å, and its 2 bonds to Na, of 2.30 to 2.44 Å, lengthen by between 0.06 and 0.44 Å. The O moves 0.22 Å relative to those neighbours.", "Formation energy, not settled: 5.74 eV with the Fermi level in mid-gap (9.59 eV or less at the valence-band top and −3.69 eV at the conduction-band bottom), under the conditions of growth that favour the defect most, with a chemical potential, counted from the element at 0 K, of −4.20 eV for Sn, in equilibrium with O₂ gas at 1000 K and 1 bar, solid SnP₂O₇ from the Materials Project and solid NaPO₃ from the Materials Project. Under the conditions that favour it least, it costs 3.92 eV more. Where the energy is below zero, the defect would form until it had moved the Fermi level.", "At a charge of −1 the defect can capture an electron from the conduction-band bottom, which frees 3.16 eV. Its luminescence isn't settled, since its levels aren't, so these numbers are only for information. The atoms then move, by 6.4 amu^½ Å in mass-weighted distance, and give 0.93 eV to phonons, so the emission peaks at 2.23 eV. Of that relaxation, 0.36 eV is the correction for the cell's size, mostly for the ions' polarisation beyond it. The motion and its forces are only those within the cell. By the forces that set off that motion, the phonons' mean energy is 74 meV, and so the Huang–Rhys factor is 13. That makes the band 0.62 eV wide at half its height in the cold, and 0.65 eV at 300 K. The two states' parabolas cross 1.3 eV up, which is the classical barrier to capture without light. Any error in HSE06's gap passes into these energies. This capture is at the level (−1/−2), 2.20 eV above the valence-band top and 3.16 eV below the conduction-band bottom. That isn't among the levels above, since the state at a charge of −2 misses being stable by 0.23 eV where it comes nearest. In that state, with two unpaired electrons and 62% of the atoms' spin on four O, one Na atom nearby moves 3.0 Å, into the empty site, and then has 6 O at 2.17 to 2.36 Å.", "At a charge of +2, +1, 0 and −2 at least one starting structure didn't settle, or rearranged the whole cell, and is left out. At a charge of −2 or above, the vacancy's holes can bond the anions around it in many ways. So further starting structures brought those anions together, or moved one towards the empty site. The most promising new structures, if any, were also relaxed in r²SCAN, and count where it finds them clearly lower. A still lower one isn't ruled out. The spin isn't settled, since with three unpaired electrons the charge of −1 lies only about 0.01 eV higher than with one.", "These further numbers aren't settled. States at a charge of +3, +1 and 0 aren't counted, since this method can't put a further, loosely held hole on the same footing as the trapped first one. A state at a charge of +1 isn't counted, since the whole cell rearranged. If they are counted, then by r²SCAN's own states, at +4, +3, +2, +1, 0, −1, −2, −3 and −4, without the trapped one, (+3/+1) lies 0.63 eV above the valence-band top, (+1/0) lies 0.72 eV above the valence-band top, (0/−1) lies 1.44 eV above the valence-band top and the uncounted state at a charge of +1 misses being stable by 0.05 eV.", "Each charge's spin was chosen at a k-point that splits degenerate levels, and in PBEsol unless another came close there, so a higher one may be the true one. At a charge of −4 and −1 it has in effect become Na on Sn's site beside a vacancy of Na. No barrier to that change was calculated, so a plain vacancy may persist, with other levels. Only the nearest neighbours are listed, so longer bonds may be left out.", "Another form of this crystal is 1 meV per atom lower, so this one may be unstable to a distortion that this supercell can't hold."], "on_the_method": {"known_error": "This sort of defect wasn't checked systematically, but donors' levels deeper than 0.1 eV were 0.4 eV from measured ones on average, and anion vacancies' 0.6 eV; formation energies were 0.5 eV off for Schottky and Frenkel pairs, nearly all in halides, and a like calculation of neutral oxygen vacancies was 0.8 eV off."}}, "run_times": {"this_property": ["Our DFT code, r²SCAN single point (36 atoms, 25 k-points): 17 s on 4 vCPUs (Intel Xeon).", "Our DFT code, HSE06 single point (36 atoms, 16 k-points): 93 s on 16 vCPUs (Intel Xeon).", "Our DFT code, r²SCAN single point with band energies (36 atoms, 50 k-points, bands at 4 k-points): 30 s on 16 vCPUs (Intel Xeon).", "Our DFT code, r²SCAN DFPT Γ-point phonons, permittivity and Born charges with their ground state (36 atoms, 25 k-points, further k-points of its own for the field's response): 47 s on 16 vCPUs (AMD EPYC).", "pydefect, finite-size charge corrections, 69 runs: 2 to 6 s each on 4 vCPUs, summing to 3.1 min.", "Its runs, timed or not, include those on the perfect crystal, and any on an element, but not those behind its hull of competing phases."]}}